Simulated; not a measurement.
{"formula": "SiO2", "space_group": "C222_1", "property": "point defect", "of": {"defect": "F on O's site", "site": ["O", "8c", 0.161, 0.2181, 0.9515]}, "method": {"name": "HSE06 supercell at one k-point, with the atoms held where r²SCAN left them after a search in PBEsol, and corrected for its size", "program": "VASP 6.6.1, with our DFT code for the band gap and the permittivities, and pydefect 0.10.1 for the correction"}, "notes": ["Only the nearest neighbours are listed, so longer bonds may be left out.", "The remaining notes are on the crystal's structure and ground state.", "The gap in r²SCAN is typically 20 to 30% too narrow, by our tests."], "caution": "Some of these results are doubtful; see the notes after them.", "values": {"host_band_gap_eV": 7.49, "stable_charges": [1, 0, -1], "transition_levels": [{"charges": "+1/0", "above_valence_band_eV": 4.89, "below_conduction_band_eV": 2.6}, {"charges": "0/-1", "above_valence_band_eV": 5.19, "below_conduction_band_eV": 2.3}]}, "structure": {"cell": {"a": 4.933, "b": 8.82, "c": 8.209}, "sites": [["Si", "8c", 0.0906, 0.1639, 0.4372], ["O", "4a", 0.809, 0, 0], ["O", "4b", 0, 0.1542, 0.25], ["O", "8c", 0.161, 0.2181, 0.9515]], "relaxed_in": "r²SCAN", "starting_structure": "a calculated one from the Materials Project"}, "ground_state": {"method": "r²SCAN", "program": "our DFT code", "energy_above_hull_meV_per_atom": 9, "magnetic_order": "none"}, "notes_on_the_results": {"notes": ["Charges from +1 to −1 were calculated, in a supercell of 48 atoms whose images lie 9.6 Å apart. There, at one mean-value k-point, away from Γ, VASP relaxed 13 defect structures with PBEsol, and then, with r²SCAN, the best at each charge that the defect held. A relaxation stops, often at its first step in the second functional, once it is predicted to gain under 4 meV more in the first or 8 meV in the second, and that gain is counted. One that runs out of steps may have up to 50 meV left. The size correction (after Kumagai and Oba) uses a static permittivity of 3.8 to 3.9 by axis. Of three sites it is on the one that is lowest at a charge of +1, by 0.03 and 0.03 eV in PBEsol. Its other charges were started only there, and on another site its levels may differ. Of the four sites that O has, only three were calculated.", "VASP then ran HSE06 on three of the defect's structures and on the perfect cell, with the atoms held. Those are the states that were stable in r²SCAN or might become so, and the hybrid hasn't tested any other charge. The valence-band top is the perfect cell's highest level, moved by r²SCAN's step from its k-point to the true top, and the gap of 7.5 eV is HSE06's by our DFT code.", "As the Fermi level rises through the gap, the defect's charge goes from +1 to 0, then −1. (+1/0) lies 4.89 eV above the valence-band top and 2.60 eV below the conduction-band bottom. (0/−1) lies 5.19 eV above the valence-band top and 2.30 eV below the conduction-band bottom.", "Counting from the valence-band top, the study from r²SCAN's energies, in the same gap, has (+1/0) at 4.77 eV; (0/−1) at 5.29 eV.", "At a charge of +1, it has 2 Si at 1.75 Å, where O had 2 Si at 1.61 Å. At a charge of 0, with one unpaired electron and 58% of the atoms' spin on one Si, it has 1 Si at 1.58 Å, where O had 2 Si at 1.61 Å (of which 1 Si is now 2.92 Å away), and lies 0.3 Å off the site, and one Si atom has moved 1.1 Å away from the defect's site. At a charge of −1, it has 1 Si at 1.73 Å, where O had 2 Si at 1.61 Å (of which 1 Si is now 2.78 Å away), and lies 1.8 Å off the site.", "At a charge of 0 and −1 at least one starting structure didn't settle, or rearranged the whole cell, and is left out.", "HSE06 often makes so wide a gap too narrow, by a few tenths of an eV or, in the widest, by over 2 eV, so levels may lie further from one edge or both than is given, and one just inside the true gap may be missed.", "The remaining notes are on the crystal's structure and ground state.", "The crystal's relaxation began in space group P2_1 with 12 atoms in the primitive cell, and ended within 0.03 Å of the higher symmetry of space group C222_1.", "The crystal lies 9 meV per atom above another structure of this formula, a measured one (COD 9005017) in space group P3_221."], "on_the_method": {"known_error": "Twenty donors' levels were 0.13 eV from measured ones on average, but the eight deeper than 0.1 eV were 0.3 off and the worst 1.2."}}, "run_times": {"this_property": ["Our DFT code, r²SCAN single point, 2 runs (12 atoms): 14 s (48 k-points) and 34 s (256 k-points) on 4 vCPUs (AMD EPYC).", "Our DFT code, HSE06 single point with band energies (12 atoms, 32 k-points, bands at 1 k-point): 30 s on 16 vCPUs (AMD EPYC).", "Our DFT code, r²SCAN single point with band energies (12 atoms, 108 k-points, bands at 4 k-points): 21 s on 4 vCPUs (AMD EPYC).", "Our DFT code, r²SCAN DFPT Γ-point phonons, permittivity and Born charges with their ground state (12 atoms, 48 k-points, further k-points of its own for the field's response): 19 s on 16 vCPUs (AMD EPYC).", "pydefect, finite-size charge corrections, 14 runs: 2 to 3 s each on 4 vCPUs (AMD EPYC), summing to 30 s.", "Its runs, timed or not, include those on the perfect crystal, and the semilocal search for the defect's structures."]}}